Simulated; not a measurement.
{"formula": "FeNi15Zn4", "space_group": "P4/mmm", "property": "magnetic ground state among collinear orders", "method": {"name": "r²SCAN", "program": "dft", "known_error": "On metals of V to Ni other than oxides and halides in our tests, it told rightly whether a magnet has a net moment or is an antiferromagnet in 82 of 96, made strong magnets' net moments 14% too large on average, and gave moments to 13 of 22 that have no magnetic order. Its competing phases and elements may have used any of our builds. Put on one zero, their energies agreed within 0.13 meV per atom in nine of ten, but about one magnetic run in fifty ended in another state."}, "notes": ["The moments are spins alone, and a site's is that within a sphere whose radius is about 0.4 of its atom's shortest bond.", "A label such as Ni1 counts that element's sites, in the structure's order.", "Moments that are too large can reverse the polarisation's sign, as they do in iron.", "r²SCAN puts the magnetic metals Cr, Fe and Co too low in energy beside many of their compounds, so one that has been made can seem unstable, most of all where that element is among its competing phases.", "In our tests r²SCAN made most magnetic metals' net moments too large, a few by over half. A weak moment can be several times too large, and even a large one may not be real."], "caution": "Some of these results are doubtful; see the notes after them.", "values": {"magnetic_order": "ferromagnetic", "kind_of_order_is_decided_in_this_method": true, "net_moment_μB_per_formula_unit": 10.79, "magnetisation_T": 0.57, "site_moments_μB": {"Fe": 3.14, "Ni1": 0.74, "Ni2": 0.53, "Ni3": 0.55, "Ni4": 0.52, "Ni5": 0.68, "Ni6": 0.51, "Zn1": -0.03}, "spin_polarisation_at_fermi_level_percent": -48, "list_of_orders": [{"order": "parallel spins", "energy_meV_per_magnetic_atom": 0}, {"order": "spins opposed in none of the Fe–Fe pairs at 3.53 Å, none at 4.99 Å and half at 17.62 Å", "energy_meV_per_magnetic_atom": 3.5}, {"order": "spins opposed in none of the Fe–Fe pairs at 3.53 Å, none at 4.99 Å and all at 17.62 Å", "energy_meV_per_magnetic_atom": 7.8}, {"order": "parallel spins on Fe with Ni2 and Ni4 opposed", "energy_meV_per_magnetic_atom": 12.9}, {"order": "spins opposed in all of the Fe–Fe pairs at 3.53 Å, none at 4.99 Å and none at 17.62 Å", "energy_meV_per_magnetic_atom": 31}]}, "structure": {"cell": {"a": 3.53, "c": 17.62}, "sites": [["Fe", "1a", 0, 0, 0], ["Ni", "1c", 0.5, 0.5, 0], ["Ni", "2e", 0, 0.5, 0.5], ["Ni", "2h", 0.5, 0.5, 0.199], ["Ni", "2h", 0.5, 0.5, 0.3998], ["Ni", "4i", 0, 0.5, 0.0978], ["Ni", "4i", 0, 0.5, 0.2993], ["Zn", "2g", 0, 0, 0.1994], ["Zn", "2g", 0, 0, 0.3996]], "relaxed_in": "r²SCAN", "starting_structure": "a calculated one from the Alexandria database"}, "ground_state": {"method": "r²SCAN", "program": "dft", "energy_above_hull_meV_per_atom": 16}, "notes_on_the_results": {"notes": ["By their coarse meshes of k-points, the list's energies can be several meV off.", "The polarisation is averaged over about 0.1 eV, and is negative since it favours the minority spin.", "This is the lowest state found from ten collinear starts. The list's distances and energies, per Fe or Ni atom, are from rougher runs with fewer k-points, on the structure relaxed from parallel spins. With the two compared states relaxed and with the full k-points, the best other state of short period (spins opposed in none of the pairs at 3.53 Å, none at 4.99 Å and all at 17.62 Å) lies 7.0 meV per Fe or Ni atom higher. An order that turns over less often, as with two layers up and two down, or unevenly, as with one spin in four, lies closer to parallel spins, at +3.5 meV per Fe or Ni atom in the rougher runs, but isn't counted as the best other state. The list leaves out further states, from +26 up."]}}